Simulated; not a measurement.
{"formula": "K2B4O7", "space_group": "P-1", "property": "relaxed structure and ground state", "method": {"name": "rev-vdW-DF2", "program": "VASP 6.6.1", "in_general": "The crystal is relaxed with density functional theory in VASP, a plane-wave PAW code, using rev-vdW-DF2, a nonlocal van der Waals functional, with spin. DFT starts from a learned potential's guess (PET-MAD or PET-OMat) where that lies near the starting structure, and from the starting structure too where the guess goes far. A few collinear magnetic orders are tried wherever a moment survives, and the relaxation keeps the starting symmetry unless such an order lowers it. All this is at 0 K, for perfectly ordered crystals, without zero-point energy, spin–orbit coupling or a Hubbard U. VASP gives the energies, forces and stresses, and our own optimiser moves the atoms and the cell, with the stress corrected for the finite cutoff."}, "structure": {"cell": {"a": 6.502, "b": 9.576, "c": 10.416, "alpha": 89.42, "beta": 77.24, "gamma": 78.74}, "sites": [["K", "2i", 0.1226, 0.128, 0.0425], ["K", "2i", 0.1638, 0.5219, 0.1264], ["K", "2i", 0.2457, 1.0054, 0.4051], ["K", "2i", 0.2924, 0.6285, 0.5038], ["B", "2i", 0.0457, 0.1528, 0.7314], ["B", "2i", 0.1627, 0.3028, 0.5469], ["B", "2i", 0.3123, 0.9106, 0.7284], ["B", "2i", 0.3101, 0.3129, 0.7492], ["B", "2i", 0.371, 0.8112, 0.1579], ["B", "2i", 0.3764, 0.5557, 0.8137], ["B", "2i", 0.3791, 0.3002, 0.3151], ["B", "2i", 0.4475, 0.7793, 0.9059], ["O", "2i", 0.007, 0.2295, 0.6095], ["O", "2i", 0.1551, 0.8738, 0.1821], ["O", "2i", 0.1491, 0.2319, 0.8058], ["O", "2i", 0.1765, 0.0105, 0.675], ["O", "2i", 0.1741, 0.3241, 0.4139], ["O", "2i", 0.2669, 0.4458, 0.8334], ["O", "2i", 0.3043, 0.9047, 0.8614], ["O", "2i", 0.2956, 0.3539, 0.6112], ["O", "2i", 0.3297, 0.6569, 0.9148], ["O", "2i", 0.3462, 0.2553, 0.1904], ["O", "2i", 0.46, 0.8138, 0.6383], ["O", "2i", 0.4633, 0.7653, 0.2621], ["O", "2i", 0.4696, 0.4348, 0.2999], ["O", "2i", 0.494, 0.8044, 0.0325]], "relaxed_in": "rev-vdW-DF2", "starting_structure": "a measured one from the Crystallography Open Database", "before_relaxation": {"space_group": "P-1", "cell": {"a": 6.484, "b": 9.604, "c": 10.413, "alpha": 89.28, "beta": 77.25, "gamma": 78.75}, "sites": [["K", "2i", 0.1306, 0.1249, 0.0414], ["K", "2i", 0.1639, 0.52, 0.1255], ["K", "2i", 0.2508, 0.9988, 0.4071], ["K", "2i", 0.2876, 0.6257, 0.5026], ["B", "2i", 0.0498, 0.1547, 0.7321], ["B", "2i", 0.1685, 0.3, 0.5461], ["B", "2i", 0.3088, 0.9112, 0.7296], ["B", "2i", 0.3134, 0.3137, 0.7492], ["B", "2i", 0.3668, 0.8075, 0.1562], ["B", "2i", 0.3747, 0.5566, 0.8119], ["B", "2i", 0.3839, 0.2978, 0.3157], ["B", "2i", 0.4431, 0.7772, 0.9055], ["O", "2i", 0.0119, 0.23, 0.6102], ["O", "2i", 0.1519, 0.8687, 0.181], ["O", "2i", 0.1553, 0.2313, 0.8057], ["O", "2i", 0.1762, 0.0121, 0.6775], ["O", "2i", 0.1803, 0.3206, 0.4147], ["O", "2i", 0.2669, 0.4467, 0.8306], ["O", "2i", 0.2982, 0.9015, 0.8621], ["O", "2i", 0.3034, 0.3501, 0.6101], ["O", "2i", 0.329, 0.6545, 0.9134], ["O", "2i", 0.351, 0.2554, 0.1907], ["O", "2i", 0.4554, 0.8167, 0.639], ["O", "2i", 0.4593, 0.7619, 0.2593], ["O", "2i", 0.4749, 0.431, 0.3019], ["O", "2i", 0.4884, 0.8023, 0.0314]]}}, "values": {"volume_Å3_per_atom": 11.92, "density_g_per_cm3": 2.5, "formation_energy_eV_per_atom": -2.51, "band_gap_eV": 4.79, "least_direct_gap_eV": 4.83, "magnetic_order": "none"}, "measured": ["Measured at an unlisted temperature: a = 6.484 Å, b = 9.604 Å, c = 10.413 Å, α = 89.28°, β = 77.25° and γ = 78.75° (Krogh-Moe, Acta Crystallographica B 28, 3089, 1972; COD 2107366). The relaxed volume is the same. In the measured cell, the relaxed fractional coordinates put every atom within 0.08 Å of its measured place."], "notes_on_the_results": {"notes": ["Relaxed K₂B₄O₇: space group P-1, 52 atoms in the primitive cell, 11.92 Å³ per atom, 2.50 g/cm³", "Neighbours: K1 has 8 O (6 at 2.63 to 2.82 and 2 at 3.19 to 3.26 Å) [2 more O at 3.52 to 3.55 Å]. K2 has 10 O at 2.67 to 3.53 Å [2 more O at 3.59 to 3.64 Å]. K3 has 10 O at 2.72 to 3.41 Å and 1 K at 3.39 Å [1 more O at 3.64 Å]. K4 has 8 O at 2.64 to 2.93 Å [1 more O at 3.35 Å]. B1, B4, B7 and B8 have 4 O at 1.44 to 1.51 Å. B2, B3, B5 and B6 have 3 O at 1.37 to 1.39 Å. O1 and O9 have 2 B at 1.38 to 1.51 Å (117 to 121° apart) and 3 K (1 at 2.64 to 2.67 and 2 at 2.98 to 3.34 Å). O2 and O11 have 2 B at 1.38 to 1.51 Å (120 to 136° apart) and 3 K (2 at 2.79 to 2.88 and 1 at 3.26 to 3.41 Å). O3, O4, O5, O7, O8 and O12 have 2 B at 1.37 to 1.51 Å (117 to 130° apart) and 2 K at 2.63 to 3.07 Å. O6 has 2 B at 1.37 and 1.50 Å (127° apart) and 2 K at 2.69 and 3.04 Å. O10 has 2 B at 1.44 and 1.47 Å (110° apart) and 3 K (1 at 2.74, 1 at 2.77 and 1 at 3.32 Å). O13 has 2 B at 1.39 and 1.51 Å (117° apart) and 3 K (1 at 2.73, 1 at 2.82 and 1 at 2.97 Å). O14 has 2 B at 1.37 and 1.45 Å (132° apart) and 1 K at 2.65 Å. The shortest K–B distance is 3.05 Å and K–K 3.27 Å.", "Formation energy: −2.510 eV per atom, from bcc K (space group Im-3m), α-rhombohedral B (space group R-3m) and O₂ molecules.", "Magnetism: no moments survive from a start with parallel spins.", "Band gap (rev-vdW-DF2): 4.79 eV, indirect, from a point near k = (0.46, 0.38, 0.25) to Γ. The least direct gap is 4.83 eV, at Γ. Here k is in the reciprocal axes of the conventional cell."]}, "run_times": {"this_calculation": ["The learned potential PET-MAD, first guess at the structure, which DFT may not use (52 atoms): 28 s on 4 vCPUs (Intel Xeon).", "VASP, rev-vdW-DF2 single point, 2 runs (52 atoms): 4.8 min (12 k-points, spin-polarised, light settings) and 6.7 min (40 k-points) on 32 vCPUs.", "The learned potential PET-OMat, finite-difference Hessian to precondition DFT's relaxation (52 atoms): 23 s on 4 vCPUs (Intel Xeon).", "VASP, rev-vdW-DF2 relaxation (52 atoms, 12 k-points, 5 steps): 14 min on 32 vCPUs (AMD EPYC).", "VASP, rev-vdW-DF2 single point with band energies (52 atoms, 18 k-points, bands at 97 k-points): 16 min on 32 vCPUs (AMD EPYC).", "Together these used 22 vCPU-hours."]}}